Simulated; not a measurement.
{"formula": "Na2Ag2HfTe4", "space_group": "C2/m", "property": "plasma frequency and Fermi velocity", "method": {"name": "r²SCAN+rVV10", "program": "The DFT code and BoltzTraP2 26.3.1", "known_error": "In our tests on 28 metals, its plasma frequencies missed the measured ones by 13% in the median and were mostly too high, most of all in the magnets Fe and FeSn, at 1.7 and 2.6 times the measured."}, "notes": ["BoltzTraP2 interpolated the bands from 5707 irreducible k-points. The sums over the Fermi surface are at 300 K, without spin–orbit coupling. The plasma frequency is Drude's, unscreened. All electrons are taken to have one mean free path λ, which isn't calculated. Correlations that make electrons heavier are left out.", "The remaining notes are on the crystal's structure and ground state.", "r²SCAN+rVV10 puts Cu's and Ag's filled d levels too high, so such a compound's gap is typically 0.6 to 1.1 eV too narrow, and can close."], "caution": "Some of these results are doubtful; see the notes after them.", "values": {"plasma_frequency_eV": 0.37, "rms_fermi_velocity_1e5_m_per_s": 2.26, "resistivity_times_mean_free_path_1e-16_ohm_m2": 856, "lowest_plasma_frequency_eV": 0.17, "highest_plasma_frequency_eV": 0.57, "resistivity_times_mean_free_path_along_best_axis_1e-16_ohm_m2": 405, "resistivity_times_mean_free_path_along_worst_axis_1e-16_ohm_m2": null}, "structure": {"cell": {"a": 15.995, "b": 4.23, "c": 7.988, "beta": 115.78}, "sites": [["Na", "4i", 0.1383, 0, 0.5813], ["Ag", "4i", 0.3135, 0, 0.0227], ["Hf", "2a", 0, 0, 0], ["Te", "4i", 0.2012, 0, 0.2253], ["Te", "4i", 0.4987, 0, 0.7436]], "relaxed_in": "r²SCAN+rVV10", "starting_structure": "a calculated one from the Alexandria database"}, "ground_state": {"method": "r²SCAN+rVV10", "program": "dft", "energy_above_hull_meV_per_atom": 42, "magnetic_order": "none"}, "notes_on_the_results": {"notes": ["The plasma frequency is 0.57 eV along b, 0.27 at 6° from c and 0.17 at 6° from the normal to the bc plane, with a root mean square of 0.37. On their own k-mesh, these sums have 0.028 states per eV and atom at the Fermi level.", "The resistivity times λ is 405 × 10⁻¹⁶ Ω m² along b, 1400 at 5° from c and 3300 at 5° from the normal to the bc plane, with a harmonic mean of 856. A product of over 999 isn't given as a value, since it is only rough, and the k-mesh's noise can make it far too low.", "A plasma frequency under 0.2 eV may be mostly the k-mesh's noise.", "In this method it has few carriers, whose number rests on a slight overlap of the bands, so these figures are only rough."]}, "run_times": {"this_property": ["r²SCAN+rVV10 single point with band energies, 13 runs (9 atoms, 200 k-points): from 12 s (bands at 257 k-points) to 94 s (bands at 770 k-points) on 16 vCPUs (Intel Xeon), summing to 8.2 min.", "BoltzTraP2, band interpolation and Boltzmann transport, 4 runs (9 atoms, 3 bands): from 2 s (112 irreducible k-points) to 11 s (1,938 irreducible k-points) on 4 vCPUs (AMD EPYC), summing to 18 s.", "BoltzTraP2, band interpolation and Boltzmann transport (9 atoms, 3 bands, 5,707 irreducible k-points): 75 s on 32 vCPUs (AMD EPYC).", "Together these used 2.9 vCPU-hours."]}}